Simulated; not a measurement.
{"formula": "Sc4HfAl3", "space_group": "P4/mmm", "property": "electric field gradients and quadrupole couplings", "method": {"name": "r²SCAN", "program": "dft", "known_error": "In our tests on 74 crystals, 83 quadrupole couplings of various elements lay typically 10% from the measured ones, and within 25% four times in five, though small ones can be far off."}, "notes": ["The gradients are for atoms at rest. Vzz is the tensor's principal value of largest size. A coupling is the size of eQVzz/h, for the isotope's tabulated quadrupole moment Q (Stone, IAEA, INDC(NDS)-0833, 2021). A site's number counts its element's sites in the structure's order.", "Spin–orbit coupling is left out, which can move the gradients at and beside Hf. In our tests it moved some heavy elements' by next to nothing, and Bi's in Bi₂Se₃ by over half."], "caution": "Some of these results are doubtful; see the notes after them.", "structure": {"cell": {"a": 3.298, "c": 14.897}, "sites": [["Sc", "2g", 0, 0, 0.1411], ["Sc", "2g", 0, 0, 0.3804], ["Hf", "1c", 0.5, 0.5, 0], ["Al", "1d", 0.5, 0.5, 0.5], ["Al", "2h", 0.5, 0.5, 0.261]], "relaxed_in": "r²SCAN", "starting_structure": "a calculated one from the Alexandria database"}, "values": {"sites": {"Sc1": {"Vzz_1e21_V_per_m2": 0.58, "asymmetry": 0.0, "isotope": "45Sc", "quadrupole_coupling_size_MHz": 3.07, "highest_NQR_line_MHz": 0.657}, "Sc2": {"Vzz_1e21_V_per_m2": 0.28, "asymmetry": 0.0, "isotope": "45Sc", "quadrupole_coupling_size_MHz": 1.47, "highest_NQR_line_MHz": 0.315}, "Hf": {"Vzz_1e21_V_per_m2": 11.8, "asymmetry": 0.0, "isotope": "177Hf", "quadrupole_coupling_size_MHz": 961, "highest_NQR_line_MHz": 206}, "Al1": {"Vzz_1e21_V_per_m2": -0.6, "asymmetry": 0.0, "Vzz_axis": "along c", "isotope": "27Al", "quadrupole_coupling_size_MHz": 2.12, "highest_NQR_line_MHz": 0.635}, "Al2": {"Vzz_1e21_V_per_m2": -0.6, "asymmetry": 0.0, "Vzz_axis": "along c", "isotope": "27Al", "quadrupole_coupling_size_MHz": 2.12, "highest_NQR_line_MHz": 0.635}}}, "ground_state": {"method": "r²SCAN", "program": "dft", "energy_above_hull_meV_per_atom": 58, "magnetic_order": "none"}, "notes_on_the_results": {"notes": ["By Löwdin's projections, Al1's p orbital along the axis of Vzz holds 0.88 electrons, and the two across it 0.82 each on average; Al2's p orbital along the axis of Vzz holds 0.92 electrons, and the two across it 0.82 each on average. These counts move charge from anions to cations, so they compare only between sites with like neighbours, and to about 0.03 electron. In our tests an imbalance of under 0.2 electron followed the gradient poorly.", "At Sc1, Sc2 and Hf, a coarser mesh of k-points may change the gradient by up to a quarter, or by 0.04 × 10²¹ V/m² where it is small."]}, "run_times": {"this_property": ["r²SCAN single point with electric field gradients (8 atoms, 2,592 k-points): 14 s on 16 vCPUs (AMD EPYC).", "r²SCAN single point with electric field gradients (8 atoms, 1,176 k-points): 20 s on 4 vCPUs (AMD EPYC).", "r²SCAN single point (8 atoms, 576 k-points): 18 s on 4 vCPUs (AMD EPYC).", "Together these used 6.3 vCPU-minutes."]}}